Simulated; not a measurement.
{"formula": "C16H14N8S2", "space_group": "P2_1/c", "property": "orbital make-up of the electronic states", "method": {"name": "r²SCAN+rVV10, with Löwdin's projections of the states", "program": "our DFT code", "known_error": "In our tests on 61 crystals, our DFT code and VASP agreed within 0.05 eV on a centre and 1 point on a share nine times in ten, but another choice of orbitals often changes a share by 10 to 60% of itself, and typically moves a centre by 0.1 eV, or by 0.3 for an early metal's d and 0.7 for a metal's p."}, "notes": ["Our DFT code projects the states on free atoms' orbitals, made orthogonal by Löwdin's method, and our own script averages over energy, so counts and shares are approximate.", "A shell's centre is the mean energy of the middle 80% of its filled states, over all its element's atoms, and its marks are the means around their 10% and 90% points. Its count includes its share of the bonds, so a formally empty shell has one too.", "Energies are from the valence-band top, and states are counted down to −12 eV. A shell may have gaps between its marks, so its centre is a mean and needn't be a level. Weight in a distant band can pull a mark far out, and the centre too.", "The shares of the highest filled and the lowest empty state are means over any states that are degenerate with them. Those within 0.3 eV can differ, since a flatter band nearby can outweigh that state.", "The rest of the states lies in shells that aren't named, such as most elements' outer s, or in no orbital, as between the atoms.", "The remaining notes are on the crystal's structure and ground state.", "In a crystal of molecules, the gap in r²SCAN+rVV10 was typically 35 to 45% narrower than by G₀W₀ in our tests."], "caution": "Some of these results are doubtful; see the notes after them.", "values": {"filled_shells": {"C 2p": {"electrons_per_atom": 2.8, "centre_eV": -4.82, "lower_mark_eV": -9.7, "upper_mark_eV": -1.0}, "H 1s": {"electrons_per_atom": 0.7, "centre_eV": -5.64, "lower_mark_eV": -10.0, "upper_mark_eV": -3.0}, "N 2p": {"electrons_per_atom": 3.2, "centre_eV": -4.64, "lower_mark_eV": -10.8, "upper_mark_eV": -1.3}, "S 3p": {"electrons_per_atom": 3.9, "centre_eV": -3.0, "lower_mark_eV": -7.0, "upper_mark_eV": -0.3}}, "shares_within_0.3_eV_of_the_valence_band_top_percent": {"C 2p": 40, "S 3p": 38, "N 2p": 20, "H 1s": 1, "the rest": 2}, "shares_within_0.3_eV_of_the_conduction_band_bottom_percent": {"C 2p": 51, "N 2p": 41, "S 3p": 2, "H 1s": 1, "the rest": 5}, "shares_of_the_highest_filled_state_percent": {"C 2p": 52, "S 3p": 30, "N 2p": 15, "H 1s": 1, "the rest": 1}, "shares_of_the_lowest_empty_state_percent": {"C 2p": 47, "N 2p": 45, "H 1s": 2, "S 3p": 1, "the rest": 6}}, "structure": {"cell": {"a": 9.304, "b": 13.439, "c": 6.726, "beta": 102.26}, "sites": [["C", "4e", 0.0289, 0.0383, 0.4354], ["C", "4e", 0.1213, 0.5926, 0.6861], ["C", "4e", 0.3553, 0.6747, 0.6382], ["C", "4e", 0.3458, 0.2112, 0.7973], ["C", "4e", 0.4055, 0.7275, 0.1535], ["C", "4e", 0.3978, 0.114, 0.8125], ["C", "4e", 0.452, 0.5949, 0.6547], ["C", "4e", 0.4447, 0.21, 0.3143], ["H", "4e", 0.0515, 0.5559, 0.203], ["H", "4e", 0.0611, 0.1071, 0.5193], ["H", "4e", 0.2291, 0.226, 0.7722], ["H", "4e", 0.3272, 0.6669, 0.1393], ["H", "4e", 0.3209, 0.0526, 0.8028], ["H", "4e", 0.4107, 0.5194, 0.6371], ["H", "4e", 0.4039, 0.1344, 0.3025], ["N", "4e", 0.0201, 0.1103, 0.8881], ["N", "4e", 0.024, 0.188, 0.017], ["N", "4e", 0.1058, 0.7176, 0.4741], ["N", "4e", 0.2014, 0.658, 0.6019], ["S", "4e", 0.1961, 0.504, 0.8642]], "relaxed_in": "r²SCAN+rVV10", "starting_structure": "a measured one from the Crystallography Open Database"}, "ground_state": {"method": "r²SCAN+rVV10", "program": "our DFT code", "energy_above_hull_meV_per_atom": 294, "magnetic_order": "none"}, "notes_on_the_results": {"notes": ["What a shell has below the lowest energy that is counted, as in the 2s bands of N, O and F, is left out, so its count can be short. That limit may run through a band here, so the marks and centres of N 2p may depend on it.", "The remaining notes are on the crystal's structure and ground state.", "Its volume ends 6% smaller and its cell's c ends 6% shorter than in the measured structure from which it began. The calculation leaves out thermal and zero-point expansion."]}, "run_times": {"this_property": ["Our DFT code, r²SCAN+rVV10 single point with density of states (80 atoms, 36 k-points, 270-point k-mesh for the density of states): 2.3 min on 16 vCPUs (AMD EPYC)."]}}